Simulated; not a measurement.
{"series": "A free film of polar orthorhombic (Pca2₁) HfO2 with (100) faces, 6 layers of cations thick, at its crystal's own lattice, with n × (O replaced by NH) on each face of the cell", "what_changes": "the number n", "about": "These values are gathered from the members' own records, and the series may have further members that aren't given here. A pair of members is compared in the methods that have both. The methods disagree on it if two put it in opposite orders, each by more than any stated margin, and it's otherwise too close to tell if one is within that margin. Signs are counted likewise. A percentage is null where the mean size is within the margin. Agreement between methods doesn't show that they're right.", "quantities": [{"quantity": "the mean surface energy of its two faces, against free NH3 and H2O at 0 K, in J/m²", "methods_and_checks": ["Single points, in VASP unless another code is named, on r²SCAN+rVV10 structures that the learned potential PET-MAD searched, at 0 K with static nuclei. One-shot HSE06 is HSE06's energy and levels on r²SCAN+rVV10's orbitals, without self-consistency. It hasn't been checked against measurements. A search with twice the effort, from another seed, found a lower form, by over 0.02 J/m², in 3 of 34 films with an ending or moved ions that keep their phase. The largest gain was 0.09 J/m², or 8% of their mean surface energy. The records give the forms so found, but a film with no such start may have missed as much."], "members": [{"member": "n = 1", "note": "The bare film that its change counts from is only metastable, 0.06 J/m² over one that has left the phase, in r²SCAN+rVV10.", "r²SCAN+rVV10": 2.629, "r²SCAN": 2.371, "PBEsol": 2.242, "LDA": 2.497, "one-shot HSE06": 2.155, "HSE06": 2.147}, {"member": "n = 2", "note": "The bare film that its change counts from is only metastable, 0.06 J/m² over one that has left the phase, in r²SCAN+rVV10.", "r²SCAN+rVV10": 3.339, "r²SCAN": 3.11, "PBEsol": 2.841, "LDA": 3.084, "one-shot HSE06": 2.809, "HSE06": 2.8}], "agreement": {"margin": 0.02, "all methods": {"on_each_member's_sign": {"agree": 2, "disagree": 0}, "on_each_pair's_order": {"agree": 1, "disagree": 0}}, "r²SCAN against r²SCAN+rVV10": {"on_each_member's_sign": {"agree": 2, "disagree": 0}, "on_each_pair's_order": {"agree": 1, "disagree": 0}, "mean_difference": -0.244, "mean_absolute_difference_as_percent_of_the_mean_size": 8.2, "mean_absolute_difference_in_changes_between_members_as_percent_of_their_mean_size": 4.1}, "PBEsol against r²SCAN+rVV10": {"on_each_member's_sign": {"agree": 2, "disagree": 0}, "on_each_pair's_order": {"agree": 1, "disagree": 0}, "mean_difference": -0.442, "mean_absolute_difference_as_percent_of_the_mean_size": 14.8, "mean_absolute_difference_in_changes_between_members_as_percent_of_their_mean_size": 15.6}, "LDA against r²SCAN+rVV10": {"on_each_member's_sign": {"agree": 2, "disagree": 0}, "on_each_pair's_order": {"agree": 1, "disagree": 0}, "mean_difference": -0.194, "mean_absolute_difference_as_percent_of_the_mean_size": 6.5, "mean_absolute_difference_in_changes_between_members_as_percent_of_their_mean_size": 17.3}, "one-shot HSE06 against r²SCAN+rVV10": {"on_each_member's_sign": {"agree": 2, "disagree": 0}, "on_each_pair's_order": {"agree": 1, "disagree": 0}, "mean_difference": -0.502, "mean_absolute_difference_as_percent_of_the_mean_size": 16.8, "mean_absolute_difference_in_changes_between_members_as_percent_of_their_mean_size": 7.9}, "HSE06 against r²SCAN+rVV10": {"on_each_member's_sign": {"agree": 2, "disagree": 0}, "on_each_pair's_order": {"agree": 1, "disagree": 0}, "mean_difference": -0.511, "mean_absolute_difference_as_percent_of_the_mean_size": 17.1, "mean_absolute_difference_in_changes_between_members_as_percent_of_their_mean_size": 8.0}}}, {"quantity": "the film's energy over the compound's usual crystal, against free NH3 and H2O at 0 K, in meV per cation", "methods_and_checks": ["Single points, in VASP unless another code is named, on r²SCAN+rVV10 structures that the learned potential PET-MAD searched, at 0 K with static nuclei. One-shot HSE06 is HSE06's energy and levels on r²SCAN+rVV10's orbitals, without self-consistency. It hasn't been checked against measurements. A search with twice the effort, from another seed, found a lower form, by over 0.02 J/m², in 3 of 34 films with an ending or moved ions that keep their phase. The largest gain was 0.09 J/m², or 8% of their mean surface energy. The records give the forms so found, but a film with no such start may have missed as much."], "members": [{"member": "n = 1", "note": "The bare film that its change counts from is only metastable, 0.06 J/m² over one that has left the phase, in r²SCAN+rVV10.", "r²SCAN+rVV10": 735.8, "r²SCAN": 684.9, "PBEsol": 649.3, "LDA": 704.7, "one-shot HSE06": 638.2, "HSE06": 636.6}, {"member": "n = 2", "note": "The bare film that its change counts from is only metastable, 0.06 J/m² over one that has left the phase, in r²SCAN+rVV10.", "r²SCAN+rVV10": 922.3, "r²SCAN": 879.1, "PBEsol": 806.8, "LDA": 859.0, "one-shot HSE06": 810.2, "HSE06": 808.2}], "agreement": {"margin": 3.0, "all methods": {"on_each_member's_sign": {"agree": 2, "disagree": 0}, "on_each_pair's_order": {"agree": 1, "disagree": 0}}, "r²SCAN against r²SCAN+rVV10": {"on_each_member's_sign": {"agree": 2, "disagree": 0}, "on_each_pair's_order": {"agree": 1, "disagree": 0}, "mean_difference": -47.0, "mean_absolute_difference_as_percent_of_the_mean_size": 5.7, "mean_absolute_difference_in_changes_between_members_as_percent_of_their_mean_size": 4.1}, "PBEsol against r²SCAN+rVV10": {"on_each_member's_sign": {"agree": 2, "disagree": 0}, "on_each_pair's_order": {"agree": 1, "disagree": 0}, "mean_difference": -101.0, "mean_absolute_difference_as_percent_of_the_mean_size": 12.2, "mean_absolute_difference_in_changes_between_members_as_percent_of_their_mean_size": 15.5}, "LDA against r²SCAN+rVV10": {"on_each_member's_sign": {"agree": 2, "disagree": 0}, "on_each_pair's_order": {"agree": 1, "disagree": 0}, "mean_difference": -47.2, "mean_absolute_difference_as_percent_of_the_mean_size": 5.7, "mean_absolute_difference_in_changes_between_members_as_percent_of_their_mean_size": 17.3}, "one-shot HSE06 against r²SCAN+rVV10": {"on_each_member's_sign": {"agree": 2, "disagree": 0}, "on_each_pair's_order": {"agree": 1, "disagree": 0}, "mean_difference": -105.0, "mean_absolute_difference_as_percent_of_the_mean_size": 12.6, "mean_absolute_difference_in_changes_between_members_as_percent_of_their_mean_size": 7.8}, "HSE06 against r²SCAN+rVV10": {"on_each_member's_sign": {"agree": 2, "disagree": 0}, "on_each_pair's_order": {"agree": 1, "disagree": 0}, "mean_difference": -107.0, "mean_absolute_difference_as_percent_of_the_mean_size": 12.9, "mean_absolute_difference_in_changes_between_members_as_percent_of_their_mean_size": 8.0}}}, {"quantity": "the film's gap, in eV", "methods_and_checks": ["Single points, in VASP unless another code is named, on r²SCAN+rVV10 structures that the learned potential PET-MAD searched, at 0 K with static nuclei. One-shot HSE06 is HSE06's energy and levels on r²SCAN+rVV10's orbitals, without self-consistency. The crystals' ionisation energies in HSE06, one-shot or self-consistent, against 9 from photoemission on oxides and GaN: 7% off on average (our mark is 10%), and 3 are too large in size; the changes between them are 71% off (mark 50%), and 24 of 27 go the right way. This missed our marks. A search with twice the effort, from another seed, found a lower form, by over 0.02 J/m², in 3 of 34 films with an ending or moved ions that keep their phase. The largest gain was 0.09 J/m², or 8% of their mean surface energy. The records give the forms so found, but a film with no such start may have missed as much. With hydrogen on the faces, the levels depend on which of several nearly tied arrangements is lowest. In 33 of our first 94 watered films with several forms, those within 0.1 eV of each other differed by over 0.5 eV in the vacuum's step, and by up to 1.9 eV, or 30% of an ionisation energy. One-shot gaps are wider than self-consistent ones by 10% in TiO2, 32% in CeO2, and within 5% of them in our other compounds that had both."], "members": [{"member": "n = 1", "note": "The bare film that its change counts from is only metastable, 0.06 J/m² over one that has left the phase, in r²SCAN+rVV10.", "r²SCAN+rVV10": 3.43, "one-shot HSE06": 4.43, "HSE06": 4.35}, {"member": "n = 2", "note": "The bare film that its change counts from is only metastable, 0.06 J/m² over one that has left the phase, in r²SCAN+rVV10.", "r²SCAN+rVV10": 3.45, "one-shot HSE06": 4.44, "HSE06": 4.34}], "agreement": {"margin": 0.05, "all methods": {"on_each_member's_sign": {"agree": 2, "disagree": 0}, "on_each_pair's_order": {"agree": 0, "disagree": 0, "too_close_to_tell": 1}}, "one-shot HSE06 against r²SCAN+rVV10": {"on_each_member's_sign": {"agree": 2, "disagree": 0}, "on_each_pair's_order": {"agree": 0, "disagree": 0, "too_close_to_tell": 1}, "mean_difference": 0.995, "mean_absolute_difference_as_percent_of_the_mean_size": 28.9, "mean_absolute_difference_in_changes_between_members_as_percent_of_their_mean_size": null}, "HSE06 against r²SCAN+rVV10": {"on_each_member's_sign": {"agree": 2, "disagree": 0}, "on_each_pair's_order": {"agree": 0, "disagree": 0, "too_close_to_tell": 1}, "mean_difference": 0.905, "mean_absolute_difference_as_percent_of_the_mean_size": 26.3, "mean_absolute_difference_in_changes_between_members_as_percent_of_their_mean_size": null}}}, {"quantity": "the crystal's ionisation energy through the film's faces, as their mean, in eV", "methods_and_checks": ["Single points, in VASP unless another code is named, on r²SCAN+rVV10 structures that the learned potential PET-MAD searched, at 0 K with static nuclei. One-shot HSE06 is HSE06's energy and levels on r²SCAN+rVV10's orbitals, without self-consistency. The crystals' ionisation energies in HSE06, one-shot or self-consistent, against 9 from photoemission on oxides and GaN: 7% off on average (our mark is 10%), and 3 are too large in size; the changes between them are 71% off (mark 50%), and 24 of 27 go the right way. This missed our marks. A search with twice the effort, from another seed, found a lower form, by over 0.02 J/m², in 3 of 34 films with an ending or moved ions that keep their phase. The largest gain was 0.09 J/m², or 8% of their mean surface energy. The records give the forms so found, but a film with no such start may have missed as much. With hydrogen on the faces, the levels depend on which of several nearly tied arrangements is lowest. In 33 of our first 94 watered films with several forms, those within 0.1 eV of each other differed by over 0.5 eV in the vacuum's step, and by up to 1.9 eV, or 30% of an ionisation energy. One-shot gaps are wider than self-consistent ones by 10% in TiO2, 32% in CeO2, and within 5% of them in our other compounds that had both."], "members": [{"member": "n = 1", "note": "The bare film that its change counts from is only metastable, 0.06 J/m² over one that has left the phase, in r²SCAN+rVV10.", "r²SCAN+rVV10": 6.93, "one-shot HSE06": 7.68, "HSE06": 7.67}, {"member": "n = 2", "note": "The bare film that its change counts from is only metastable, 0.06 J/m² over one that has left the phase, in r²SCAN+rVV10.", "r²SCAN+rVV10": 5.91, "one-shot HSE06": 6.66, "HSE06": 6.56}], "agreement": {"margin": 0.05, "all methods": {"on_each_member's_sign": {"agree": 2, "disagree": 0}, "on_each_pair's_order": {"agree": 1, "disagree": 0}}, "one-shot HSE06 against r²SCAN+rVV10": {"on_each_member's_sign": {"agree": 2, "disagree": 0}, "on_each_pair's_order": {"agree": 1, "disagree": 0}, "mean_difference": 0.75, "mean_absolute_difference_as_percent_of_the_mean_size": 11.7, "mean_absolute_difference_in_changes_between_members_as_percent_of_their_mean_size": 0.0}, "HSE06 against r²SCAN+rVV10": {"on_each_member's_sign": {"agree": 2, "disagree": 0}, "on_each_pair's_order": {"agree": 1, "disagree": 0}, "mean_difference": 0.695, "mean_absolute_difference_as_percent_of_the_mean_size": 10.8, "mean_absolute_difference_in_changes_between_members_as_percent_of_their_mean_size": 8.8}}}, {"quantity": "the energy of the change from the bare film, against free NH3 and H2O at 0 K, in eV for each (O replaced by NH)", "methods_and_checks": ["Single points, in VASP unless another code is named, on r²SCAN+rVV10 structures that the learned potential PET-MAD searched, at 0 K with static nuclei. One-shot HSE06 is HSE06's energy and levels on r²SCAN+rVV10's orbitals, without self-consistency. It hasn't been checked against measurements. A search with twice the effort, from another seed, found a lower form, by over 0.02 J/m², in 3 of 34 films with an ending or moved ions that keep their phase. The largest gain was 0.09 J/m², or 8% of their mean surface energy. The records give the forms so found, but a film with no such start may have missed as much."], "members": [{"member": "n = 1", "note": "The bare film that its change counts from is only metastable, 0.06 J/m² over one that has left the phase, in r²SCAN+rVV10.", "r²SCAN+rVV10": 1.013, "r²SCAN": 1.056, "PBEsol": 0.961, "LDA": 0.922, "one-shot HSE06": 0.984, "HSE06": 0.981}, {"member": "n = 2", "note": "The bare film that its change counts from is only metastable, 0.06 J/m² over one that has left the phase, in r²SCAN+rVV10.", "r²SCAN+rVV10": 1.066, "r²SCAN": 1.111, "PBEsol": 0.953, "LDA": 0.924, "one-shot HSE06": 1.008, "HSE06": 1.005}], "agreement": {"margin": 0.03, "all methods": {"on_each_member's_sign": {"agree": 2, "disagree": 0}, "on_each_pair's_order": {"agree": 0, "disagree": 0, "too_close_to_tell": 1}}, "r²SCAN against r²SCAN+rVV10": {"on_each_member's_sign": {"agree": 2, "disagree": 0}, "on_each_pair's_order": {"agree": 1, "disagree": 0}, "mean_difference": 0.044, "mean_absolute_difference_as_percent_of_the_mean_size": 4.2, "mean_absolute_difference_in_changes_between_members_as_percent_of_their_mean_size": 3.8}, "PBEsol against r²SCAN+rVV10": {"on_each_member's_sign": {"agree": 2, "disagree": 0}, "on_each_pair's_order": {"agree": 0, "disagree": 0, "too_close_to_tell": 1}, "mean_difference": -0.0825, "mean_absolute_difference_as_percent_of_the_mean_size": 7.9, "mean_absolute_difference_in_changes_between_members_as_percent_of_their_mean_size": 115.1}, "LDA against r²SCAN+rVV10": {"on_each_member's_sign": {"agree": 2, "disagree": 0}, "on_each_pair's_order": {"agree": 0, "disagree": 0, "too_close_to_tell": 1}, "mean_difference": -0.116, "mean_absolute_difference_as_percent_of_the_mean_size": 11.2, "mean_absolute_difference_in_changes_between_members_as_percent_of_their_mean_size": 96.2}, "one-shot HSE06 against r²SCAN+rVV10": {"on_each_member's_sign": {"agree": 2, "disagree": 0}, "on_each_pair's_order": {"agree": 0, "disagree": 0, "too_close_to_tell": 1}, "mean_difference": -0.0435, "mean_absolute_difference_as_percent_of_the_mean_size": 4.2, "mean_absolute_difference_in_changes_between_members_as_percent_of_their_mean_size": 54.7}, "HSE06 against r²SCAN+rVV10": {"on_each_member's_sign": {"agree": 2, "disagree": 0}, "on_each_pair's_order": {"agree": 0, "disagree": 0, "too_close_to_tell": 1}, "mean_difference": -0.0465, "mean_absolute_difference_as_percent_of_the_mean_size": 4.5, "mean_absolute_difference_in_changes_between_members_as_percent_of_their_mean_size": 54.7}}}, {"quantity": "the mean surface stress, in N/m", "methods_and_checks": ["Single points, in VASP unless another code is named, on r²SCAN+rVV10 structures that the learned potential PET-MAD searched, at 0 K with static nuclei. One-shot HSE06 is HSE06's energy and levels on r²SCAN+rVV10's orbitals, without self-consistency. It hasn't been checked against measurements. A search with twice the effort, from another seed, found a lower form, by over 0.02 J/m², in 3 of 34 films with an ending or moved ions that keep their phase. The largest gain was 0.09 J/m², or 8% of their mean surface energy. The records give the forms so found, but a film with no such start may have missed as much."], "members": [{"member": "n = 1", "note": "The bare film that its change counts from is only metastable, 0.06 J/m² over one that has left the phase, in r²SCAN+rVV10.", "r²SCAN+rVV10": 0.27}, {"member": "n = 2", "note": "The bare film that its change counts from is only metastable, 0.06 J/m² over one that has left the phase, in r²SCAN+rVV10.", "r²SCAN+rVV10": -2.29}]}, {"quantity": "the polar shift in the film's middle, as a percentage of the crystal's", "methods_and_checks": ["Single points, in VASP unless another code is named, on r²SCAN+rVV10 structures that the learned potential PET-MAD searched, at 0 K with static nuclei. One-shot HSE06 is HSE06's energy and levels on r²SCAN+rVV10's orbitals, without self-consistency. It hasn't been checked against measurements. A search with twice the effort, from another seed, found a lower form, by over 0.02 J/m², in 3 of 34 films with an ending or moved ions that keep their phase. The largest gain was 0.09 J/m², or 8% of their mean surface energy. The records give the forms so found, but a film with no such start may have missed as much. With hydrogen on the faces, the levels depend on which of several nearly tied arrangements is lowest. In 33 of our first 94 watered films with several forms, those within 0.1 eV of each other differed by over 0.5 eV in the vacuum's step, and by up to 1.9 eV, or 30% of an ionisation energy."], "members": [{"member": "n = 1", "note": "The bare film that its change counts from is only metastable, 0.06 J/m² over one that has left the phase, in r²SCAN+rVV10.", "r²SCAN+rVV10": 87.0}, {"member": "n = 2", "note": "The bare film that its change counts from is only metastable, 0.06 J/m² over one that has left the phase, in r²SCAN+rVV10.", "r²SCAN+rVV10": 96.0}]}]}